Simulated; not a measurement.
{"formula": "CoTi3Te6", "space_group": "R-3", "property": "magnetic ground state among collinear orders", "method": {"name": "r²SCAN", "program": "dft", "known_error": "On metals of V to Ni other than oxides and halides in our tests, it told rightly whether a magnet has a net moment or is an antiferromagnet in 82 of 96, made strong magnets' net moments 14% too large on average, and gave moments to 13 of 22 that have no magnetic order. Its competing phases and elements may have used any of our builds. Put on one zero, their energies agreed within 0.13 meV per atom in nine of ten, but about one magnetic run in fifty ended in another state."}, "notes": ["The moments are spins alone, and a site's is that within a sphere whose radius is about 0.4 of its atom's shortest bond.", "A label such as Ti1 counts that element's sites, in the structure's order.", "The values with spin–orbit coupling rest on a further run, with no atom moved and the spins started along c. All the others leave it out.", "The polarisation is averaged over about 0.1 eV.", "Moments that are too large can reverse the polarisation's sign, as they do in iron.", "In our tests r²SCAN made most magnetic metals' net moments too large, a few by over half. A weak moment can be several times too large, and even a large one may not be real.", "r²SCAN puts the magnetic metals Cr, Fe and Co too low in energy beside many of their compounds, so this crystal's energy above the hull may be too high."], "caution": "Some of these results are doubtful; see the notes after them.", "structure": {"cell": {"a": 6.688, "c": 19.173}, "sites": [["Co", "3a", 0, 0, 0], ["Ti", "3b", 0, 0, 0.5], ["Ti", "6c", 0, 0, 0.164], ["Te", "18f", 0.0046, 0.3343, 0.413]], "relaxed_in": "r²SCAN", "starting_structure": "a guess, made by putting other elements into a known structure and scaling its cell"}, "values": {"magnetic_order": "ferrimagnetic", "kind_of_order_is_decided_in_this_method": true, "net_moment_μB_per_formula_unit": 0.92, "magnetisation_T": 0.043, "site_moments_μB": {"Co": [1.71, -1.87], "Ti1": 0.39, "Ti2": [0.39, 0.31], "Te": -0.04}, "spin_polarisation_at_fermi_level_percent": 62, "with_spin_orbit": {"sizes_of_spin_moments_μB": {"Co": {"from": 1.71, "to": 1.86}, "Ti": 0.39}, "net_spin_moment_μB_per_formula_unit": 1.02}, "without_it_on_the_same_k_points": {"sizes_of_spin_moments_μB": {"Co": {"from": 1.71, "to": 1.87}, "Ti": 0.38}, "net_spin_moment_μB_per_formula_unit": 0.97}, "list_of_orders": [{"order": "the ground state's order (spins opposed in 2/3 of the Co–Co pairs at 6.67 Å and 1/3 at 7.49 Å)", "energy_meV_per_magnetic_atom": -19.7}, {"order": "spins opposed in 2/3 of the Co–Co pairs at 6.67 Å and 2/3 at 7.49 Å (0.2 μB on only 1/3 of the Ti)", "energy_meV_per_magnetic_atom": -3.7}, {"order": "parallel spins (0.2 μB on only 2/3 of the Ti)", "energy_meV_per_magnetic_atom": 0}, {"order": "spins opposed in none of the Co–Co pairs at 6.67 Å and all at 7.49 Å (no moment on Ti)", "energy_meV_per_magnetic_atom": 11.0}]}, "ground_state": {"method": "r²SCAN", "program": "dft", "energy_above_hull_meV_per_atom": 51}, "notes_on_the_results": {"notes": ["By their coarse meshes of k-points, the list's energies can be several meV off.", "Spins are opposed in 2/3 of the Co–Co pairs at 6.69 Å and in 1/3 at 7.47 Å.", "This is the lowest state found from seven collinear starts. The list's distances and energies, per Co, are from rougher runs with fewer k-points, on the structure relaxed from parallel spins. With the two compared states relaxed and with the full k-points, this state lies 23 meV per Co below the state whose large Co spins are parallel. The list leaves out the state without moments, which lies at +598.", "In its magnetic order, a distortion shifts atoms by up to 0.03 Å, which is averaged out in the structure that is given."]}}